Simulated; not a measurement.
{"formula": "PbO2", "space_group": "P2_1/m", "property": "band gap and magnetic moments under pressure", "method": {"name": "r²SCAN+rVV10, from cells of slightly less and more volume with the shape and atoms relaxed, at 0 K", "program": "dft", "known_error": "In our tests of r²SCAN on nine mostly stiff crystals without moments, the gap's dE/d ln V was on average 1.0 eV from the measured one and its dE/dP 7 meV per GPa, though a soft crystal's error per GPa can be many times that, and those tests say nothing of a magnet's slopes."}, "notes": ["Its molecules, chains or layers are only weakly bound to one another, so the modulus, and any slope per GPa, is rough.", "The slopes leave out spin–orbit coupling, which can change them.", "The remaining notes are on the crystal's structure and ground state.", "Where the moments lie on non-metals, the gap in r²SCAN+rVV10 can be far narrower than a hybrid functional's.", "r²SCAN+rVV10 can choose the wrong magnetic order, or give one to a crystal that really has none."], "values": {"gap_slope_with_pressure_meV_per_GPa": -89.9, "gap_slope_with_log_volume_eV": 1.62, "least_direct_gap_slope_with_log_volume_eV": 1.42, "log_moment_slope_with_log_volume": 0.09, "hydrostatic_bulk_modulus_GPa": 18.1}, "measured": ["Measured on PbO2 (III): bulk modulus 223 GPa.", "Measured on PbO2 (rutile type, P42/mnm): bulk modulus 175 GPa."], "structure": {"cell": {"a": 7.422, "b": 5.659, "c": 7.804, "beta": 112.05}, "sites": [["Pb", "2e", 0.1328, 0.25, 0.0331], ["Pb", "2e", 0.6525, 0.25, 0.15], ["Pb", "2e", 0.6878, 0.25, 0.6828], ["O", "2e", 0.066, 0.25, 0.5204], ["O", "2e", 0.2319, 0.25, 0.631], ["O", "4f", 0.0443, 0.5117, 0.1909], ["O", "4f", 0.3738, 0.0005, 0.0993]], "relaxed_in": "r²SCAN+rVV10", "starting_structure": "a calculated one from the Alexandria database"}, "ground_state": {"method": "r²SCAN+rVV10", "program": "dft", "energy_above_hull_meV_per_atom": 147, "band_gap_eV": 1.29, "band_gap_with_spin_orbit_eV": 1.33, "magnetic_order": "antiferromagnetic"}, "notes_on_the_results": {"notes": ["With 2% less and more volume (steps of 0.02 in ln V), and the shape and atoms relaxed, in the same magnetic order, the pressure changes by +0.40 and −0.32 GPa, which is a bulk modulus of 18.1 GPa. Each 1% of volume changes a by 0.10%, b by 0.05% and c by 0.64%, and the angles too.", "The r²SCAN+rVV10 gap changes by −32 meV when squeezed and by +33 meV when stretched, so dE/d ln V is 1.62 eV and dE/dP is −89.9 meV per GPa.", "The least direct gap changes by −28 meV when squeezed and by +29 meV when stretched, so its dE/d ln V is 1.42 eV and its dE/dP is −78.6 meV per GPa.", "The integral of the spin density's size, which is 0.23 μB per atom, changes by −0.19% when squeezed and by +0.17% when stretched, so d ln m/d ln V is 0.09.", "The remaining notes are on the crystal's structure and ground state.", "The crystal lies 147 meV per atom above another structure of this formula, a measured one (COD 9009091) in space group Pbcn."]}, "run_times": {"this_property": ["r²SCAN+rVV10 relaxation in a fixed cell, 9 runs (18 atoms, 144 k-points, spin-polarised): from 63 s (4 steps) to 3.6 min (8 steps) on 16 vCPUs (Intel Xeon), summing to 19 min.", "r²SCAN+rVV10 single point with band energies, 3 runs (18 atoms, 144 k-points, bands at 29 k-points, spin-polarised): 17 to 33 s each on 16 vCPUs, summing to 75 s.", "Together these used 5.4 vCPU-hours."]}}